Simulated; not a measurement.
{"formula": "Mg3In4Sn2", "space_group": "C2/c", "property": "plasma frequency and Fermi velocity", "method": {"name": "r²SCAN", "program": "The DFT code and BoltzTraP2 26.3.1", "known_error": "In our tests on 28 metals, its plasma frequencies missed the measured ones by 13% in the median and were mostly too high, most of all in the magnets Fe and FeSn, at 1.7 and 2.6 times the measured."}, "notes": ["BoltzTraP2 interpolated the bands from 16004 irreducible k-points. The sums over the Fermi surface are at 300 K, without spin–orbit coupling. The plasma frequency is Drude's, unscreened. All electrons are taken to have one mean free path λ, which isn't calculated. Correlations that make electrons heavier are left out.", "The remaining notes are on the crystal's structure and ground state.", "r²SCAN puts grey tin, the reference for Sn, about 0.1 eV per atom too far below white tin, the metal (against the real difference in Mehl et al., arXiv:2010.07168). So a metal's formation energy can be about 0.1 eV too high for each Sn atom, as our fit to measured intermetallics also finds, with a wide scatter. That changes its energy above the hull only where elemental Sn is a competing phase."], "structure": {"cell": {"a": 14.72, "b": 10.892, "c": 5.608, "beta": 102.25}, "sites": [["Mg", "4e", 0, 0.125, 0.25], ["Mg", "8f", 0.1689, 0.3756, 0.0821], ["In", "8f", 0.0525, 0.3754, 0.5261], ["In", "8f", 0.1095, 0.1262, 0.7984], ["Sn", "8f", 0.2227, 0.1252, 0.359]], "relaxed_in": "r²SCAN", "starting_structure": "a calculated one from the Alexandria database"}, "values": {"plasma_frequency_eV": 5.86, "rms_fermi_velocity_1e5_m_per_s": 9.0, "resistivity_times_mean_free_path_1e-16_ohm_m2": 13.8, "lowest_plasma_frequency_eV": 5.44, "highest_plasma_frequency_eV": 6.32, "resistivity_times_mean_free_path_along_best_axis_1e-16_ohm_m2": 12.2, "resistivity_times_mean_free_path_along_worst_axis_1e-16_ohm_m2": 15.7}, "ground_state": {"method": "r²SCAN", "program": "dft", "energy_above_hull_meV_per_atom": 88, "magnetic_order": "none"}, "notes_on_the_results": {"notes": ["The plasma frequency is 6.32 eV at 27° from [101], 5.79 along b and 5.44 at 22° from [10−1], with a root mean square of 5.86. On their own k-mesh, these sums have 0.40 states per eV and atom at the Fermi level.", "The resistivity times λ is 12.2 × 10⁻¹⁶ Ω m² at 29° from [101], 13.8 along b and 15.7 at 20° from [10−1], with a harmonic mean of 13.8."]}, "run_times": {"this_property": ["r²SCAN single point with band energies, 27 runs (18 atoms, 112 k-points): from 10 s (bands at 56 k-points) to 3.2 min (bands at 1,617 k-points) on 16 vCPUs, summing to 50 min.", "BoltzTraP2, band interpolation and Boltzmann transport, 5 runs (18 atoms, 8 bands): from 4 s (56 irreducible k-points) to 37 s (2,742 irreducible k-points) on 4 vCPUs (Intel Xeon), summing to 66 s.", "BoltzTraP2, band interpolation and Boltzmann transport, 2 runs (18 atoms, 8 bands): 3.0 min (8,088 irreducible k-points) and 13 min (16,004 irreducible k-points) on 32 vCPUs.", "Together these used 22 vCPU-hours."]}}